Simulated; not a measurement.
{"formula": "ScNb2Mn3", "space_group": "P4/mmm", "property": "orbital make-up of the electronic states", "method": {"name": "r²SCAN, with Löwdin's projections of the states", "program": "our DFT code", "known_error": "In our tests on 61 crystals, our DFT code and VASP agreed within 0.05 eV on a centre and 1 point on a share nine times in ten, but another choice of orbitals often changes a share by 10 to 60% of itself, and typically moves a centre by 0.1 eV, or by 0.3 for an early metal's d and 0.7 for a metal's p."}, "notes": ["Our DFT code projects the states on free atoms' orbitals, made orthogonal by Löwdin's method, and our own script averages over energy, so counts and shares are approximate.", "A shell's centre is the mean energy of the middle 80% of its filled states, over all its element's atoms, and its marks are the means around their 10% and 90% points. Its count includes its share of the bonds, so a formally empty shell has one too.", "Energies are from the Fermi level, and states are counted down to −12 eV, or −17 for Sc 3d and Nb 4d. A shell may have gaps between its marks, so its centre is a mean and needn't be a level. Weight in a distant band can pull a mark far out, and the centre too.", "Densities of states are of both spins, and are converged to about 5%, except beside narrow peaks and in dips. Those at the Fermi level are averaged over about 0.1 eV, so beside a steep edge they take in its tail.", "The rest of the states lies in shells that aren't named, such as most elements' outer s, or in no orbital, as between the atoms. Most metals' empty p shells aren't projected on, so their neighbours' counts and shares take in part of that weight.", "The d shell of Sc is wide enough to take in part of the neighbours' states, so its weight in the filled states and at the Fermi level can be too high.", "The remaining notes are on the crystal's structure and ground state.", "r²SCAN can give a metal moments that are too large, or that the real one lacks, and can choose the wrong order.", "r²SCAN's large moments on Mn made several metals' volumes over 5% too large in our tests."], "structure": {"cell": {"a": 3.276, "c": 9.63}, "sites": [["Sc", "1a", 0, 0, 0], ["Nb", "2g", 0, 0, 0.3359], ["Mn", "1d", 0.5, 0.5, 0.5], ["Mn", "2h", 0.5, 0.5, 0.2047]], "relaxed_in": "r²SCAN", "starting_structure": "a calculated one from the Alexandria database"}, "values": {"filled_shells": {"Sc 3d": {"electrons_per_atom": 1.8, "centre_eV": -1.53, "lower_mark_eV": -3.5, "upper_mark_eV": -0.3}, "Nb 4d": {"electrons_per_atom": 4.5, "centre_eV": -2.25, "lower_mark_eV": -4.0, "upper_mark_eV": -0.5}, "Mn 3d": {"electrons_per_atom": 5.6, "centre_eV": -2.6, "lower_mark_eV": -3.8, "upper_mark_eV": -0.9}}, "states_at_the_fermi_level_per_eV_per_atom": 0.73, "mean_states_per_eV_per_atom_in_ranges_from_the_fermi_level": {"−1.5 to 0 eV": 0.92, "−0.3 to 0 eV": 0.8, "0 to 0.3 eV": 1.01, "0 to 1.5 eV": 1.0}, "shares_at_the_fermi_level_percent": {"Mn 3d": 33, "Nb 4d": 28, "Sc 3d": 19, "the rest": 19}, "states_at_the_fermi_level_per_eV_per_atom_of_its_element": {"Sc 3d": 0.83, "Nb 4d": 0.62, "Mn 3d": 0.49}}, "ground_state": {"method": "r²SCAN", "program": "our DFT code", "energy_above_hull_meV_per_atom": 124, "magnetic_order": "ferrimagnetic"}, "notes_on_the_results": {"notes": ["Within 1.5 eV of the Fermi level the density of states, per eV and atom and averaged over about 0.1 eV, is highest (1.19) at +0.25 eV. Within 1.5 eV of the Fermi level it is lowest (0.69) at −0.05 eV."]}, "run_times": {"this_property": ["Our DFT code, r²SCAN single point with density of states (6 atoms, 484 k-points, 2,800-point k-mesh for the density of states, spin-polarised): 17 s on 16 vCPUs (Intel Xeon)."]}}